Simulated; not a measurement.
{"formula": "Pb2MgI6", "space_group": "C2/m", "property": "one free layer's structure and bands, and the energy to peel it off the crystal", "method": {"name": "r²SCAN+rVV10, with HSE06 for the gap that is marked so", "program": "dft", "known_error": "In our tests its exfoliation energies lay within the wide scatter of measurements for three crystals and 35% under the one measurement for a fourth, the gaps of 11 monolayers were on average a fifth narrower than tunnelling spectra give on a substrate (which itself narrows them), and the ionisation energies of three dichalcogenides were within 0.15 eV of the usual values on a substrate, so that with the narrow gaps their affinities came out 0.4 to 0.6 eV too large, while wide-gap BN's ionisation energy was 1.5 eV too small. Those tests were all without HSE06."}, "notes": ["Here k is in the reciprocal vectors of the layer's cell.", "The layer's other figures leave out spin–orbit coupling.", "The shortest contact between the crystal's layers is I–I.", "The layer was relaxed with about 14 Å of vacuum between its images, keeping its symmetry, and wasn't tested for distortions or unstable vibrations. Its cell is converged to about 0.3% by its stress, with any steps made between relaxations in fixed cells.", "The space group and the ground state are the bulk crystal's, as are the sizes of the errors in the later notes, though their warnings about the method hold for the layer too.", "The remaining notes are on the crystal's structure and ground state.", "Without spin–orbit coupling, the gap in r²SCAN+rVV10 of a halide of Tl or Pb is typically about 10% too narrow.", "With spin–orbit coupling a gap in r²SCAN+rVV10 is usually too narrow, so it needn't be nearer the real one than the gap without."], "caution": "Some of these results are doubtful; see the notes after them.", "structure": {"free_layer": {"layer_group_in_its_standard_setting": "c2/m11", "cell": {"a": 4.39, "b": 11.854, "gamma": 100.67}, "columns": ["element", "x", "y", "height_Å"], "atoms": [["Pb", 0.6655, 0.331, -0.025], ["Pb", 0.3345, 0.6691, 0.025], ["Mg", 0.0, 0.0, 0.0], ["I", 0.2234, 0.4468, -1.962], ["I", 0.8999, 0.7999, -1.767], ["I", 0.5485, 0.0971, -1.683], ["I", 0.4515, 0.9029, 1.683], ["I", 0.1001, 0.2001, 1.767], ["I", 0.7766, 0.5532, 1.962]], "relaxed_in": "r²SCAN+rVV10"}, "bulk_crystal": {"cell": {"a": 16.196, "b": 4.39, "c": 10.442, "beta": 103.31}, "sites": [["Pb", "4i", 0.3333, 0, 0.6703], ["Mg", "2a", 0, 0, 0], ["I", "4i", 0.018, 0, 0.2859], ["I", "4i", 0.3145, 0, 0.3534], ["I", "4i", 0.3723, 0, 0.9839]], "relaxed_in": "r²SCAN+rVV10", "starting_structure": "a calculated one from the Alexandria database"}}, "values": {"exfoliation_energy_meV_per_Å2": 10.8, "exfoliation_energy_meV_per_atom": 62, "exfoliation_energy_from_a_better_stacking_meV_per_Å2": 11.3, "layer_band_gap_eV": 3.05, "layer_gap_is_direct": false, "layer_least_direct_gap_eV": 3.42, "layer_valence_top_at": "k = (0, 0.5)", "layer_conduction_bottom_at": "Γ", "layer_band_gap_hse06_eV": 3.38, "layer_band_gap_with_spin_orbit_eV": 2.27, "layer_ionisation_energy_eV": 6.37, "layer_electron_affinity_eV": 3.32, "layer_magnetic_order": "none", "layer_thickness_between_outermost_nuclei_Å": 3.92, "layer_strain_when_freed_percent": 0.0, "layer_spacing_in_the_crystal_Å": 7.06, "shortest_contact_between_layers_Å": 4.15}, "ground_state": {"method": "r²SCAN+rVV10", "program": "dft", "energy_above_hull_meV_per_atom": 16, "magnetic_order": "none"}, "notes_on_the_results": {"notes": ["By an estimate from runs of rigid layers, the crystal would gain 0.4 meV/Å² by sliding its layers to another stacking.", "Where the edges lie is less sure than the gap, since other valleys may come close.", "In HSE06, by the DFT code, at the same positions and without spin–orbit coupling, the layer's gap is 3.38 eV, indirect by 0.39 eV. The crystal's gap in HSE06 is 3.15 eV.", "In the DFT code's r²SCAN+rVV10, the layer's gap is 2.27 eV with spin–orbit coupling and 3.05 eV without."]}, "run_times": {"this_property": ["r²SCAN+rVV10 single point, 10 runs (9 atoms): from 7 s (10 k-points, cell with vacuum) to 22 s (48 k-points) on 4 vCPUs, summing to 2.0 min.", "r²SCAN+rVV10 relaxation in a fixed cell, 3 runs (9 atoms, 12 k-points, cell with vacuum, 4 steps): 11 to 13 s each on 16 vCPUs (Intel Xeon), summing to 36 s.", "r²SCAN+rVV10 single point with band energies, 6 runs (9 atoms, 12 k-points): from 12 s (bands at 36 k-points, cell with vacuum) to 25 s (bands at 15 k-points) on 16 vCPUs (Intel Xeon), summing to 1.7 min.", "HSE06 single point with band energies (9 atoms, 5 k-points, bands at 5 k-points, cell with vacuum): 24 s on 32 vCPUs (Intel Xeon).", "HSE06 single point with band energies (9 atoms, 36 k-points, bands at 4 k-points): 39 s on 16 vCPUs (Intel Xeon).", "r²SCAN+rVV10+SOC single point with band energies, 2 runs (9 atoms, 10 k-points, cell with vacuum): 20 s (with a search for the band edges over many further k-points) and 26 s (bands at 13 k-points) on 16 vCPUs (Intel Xeon).", "Together these used 80 vCPU-minutes."]}}